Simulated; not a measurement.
{"formula": "Ba3MgSi2O8", "space_group": "P-3", "property": "spin–orbit splittings at the band edges", "method": {"name": "r²SCAN with spin–orbit coupling", "program": "dft", "known_error": "In our tests on 11 semiconductors with no atom heavier than tellurium, r²SCAN's split-off energies were typically 5% under the measured ones (in Carrier and Wei, arXiv:cond-mat/0403409), while its gaps are usually too narrow, and its spin splittings have had only one test against measurement (Sakano et al., arXiv:1205.3005)."}, "notes": ["The bands, and so the gap, were made self-consistent with spin–orbit coupling, with no atom moved.", "The crystal has an inversion, which with time reversal keeps every level twofold, so no band's spins are split.", "Coordinates of k are in the reciprocal axes of the conventional cell.", "The remaining notes are on the crystal's structure and ground state.", "The gap in r²SCAN is typically 20 to 30% too narrow, by our tests."], "structure": {"cell": {"a": 9.727, "c": 7.284}, "sites": [["Ba", "1a", 0, 0, 0], ["Ba", "2d", "1/3", "2/3", 0.0085], ["Ba", "6g", 0.0021, 0.3341, 0.6811], ["Mg", "1b", 0, 0, 0.5], ["Mg", "2d", "1/3", "2/3", 0.5178], ["Si", "6g", 0.0093, 0.3379, 0.2427], ["O", "6g", 0.0013, 0.8254, 0.6756], ["O", "6g", 0.0514, 0.3572, 0.0275], ["O", "6g", 0.1562, 0.6656, 0.701], ["O", "6g", 0.1558, 0.4903, 0.3513]], "relaxed_in": "r²SCAN", "starting_structure": "a calculated one from the Materials Project"}, "values": {"r²SCAN_gap_without_the_coupling_eV": 5.59, "r²SCAN_gap_with_the_coupling_eV": 5.57, "valence_top_at": "near k = (0.67, −0.33, 0.08)", "conduction_bottom_at": "Γ", "valence_spin_splitting_meV": 0, "valence_spin_splitting_coefficient_α_eV_Å": 0, "conduction_spin_splitting_meV": 0, "conduction_spin_splitting_coefficient_α_eV_Å": 0}, "ground_state": {"method": "r²SCAN", "program": "dft", "energy_above_hull_meV_per_atom": 3, "magnetic_order": "none"}, "notes_on_the_results": {"notes": ["Without the coupling, the conduction edge at Γ has three levels within 112 meV. With it, the second pair of levels there lies 19 meV higher than the first, and the third 122 meV higher. The closest fit to one threefold level has a split-off energy of 27 meV. That doesn't count as a value, since unrelated levels can fit so small an energy by chance.", "Without the coupling, the valence edge isn't a threefold level that lies clear of the other bands, so it gets no split-off energy."]}, "run_times": {"this_property": ["r²SCAN+SOC single point with band energies (42 atoms, 18 k-points, with a search for the band edges over many further k-points): 38 s on 16 vCPUs (AMD EPYC)."]}}